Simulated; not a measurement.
{"formula": "La5Sn4", "space_group": "Pnma", "property": "magnetic ground state among collinear orders", "method": {"name": "r²SCAN", "program": "dft", "known_error": "On metals with no moment on V to Ni or in an f shell in our tests, it told rightly whether a magnet has a net moment or is an antiferromagnet in 4 of 7, gave moments to 7 of 18 that have no magnetic order, and made weak magnets' moments several times too large. Its competing phases and elements may have used one too. Put on one zero, their energies agreed within 0.13 meV per atom in nine of ten, but about one magnetic run in fifty ended in another state."}, "notes": ["The moments are spins alone, and a site's is that within a sphere whose radius is about 0.4 of its atom's shortest bond.", "A label such as La1 counts that element's sites, in the structure's order.", "The values with spin–orbit coupling rest on a further run, with no atom moved and the spins started along c. All the others leave it out.", "r²SCAN can give a metal moments that are too large, or that the real one lacks, and can choose the wrong order."], "caution": "Some of these results are doubtful; see the notes after them.", "structure": {"cell": {"a": 8.573, "b": 16.369, "c": 8.65}, "sites": [["La", "4c", 0.2181, 0.25, 0.003], ["La", "8d", 0.0376, 0.1031, 0.6777], ["La", "8d", 0.1104, 0.6153, 0.8378], ["Sn", "4c", 0.092, 0.25, 0.3861], ["Sn", "4c", 0.3373, 0.25, 0.6348], ["Sn", "8d", 0.2276, 0.045, 0.026]], "relaxed_in": "r²SCAN", "starting_structure": "a calculated one from the Materials Project"}, "values": {"magnetic_order": "ferromagnetic", "kind_of_order_is_decided_in_this_method": false, "net_moment_μB_per_formula_unit": 0.81, "magnetisation_T": 0.031, "site_moments_μB": {"La1": 0.13, "La2": 0.05, "La3": 0.05}, "spin_polarisation_at_fermi_level_percent": -24, "with_spin_orbit": {"net_spin_moment_μB_per_formula_unit": 0.86}, "without_it_on_the_same_k_points": {"net_spin_moment_μB_per_formula_unit": 0.86}, "list_of_orders": [{"order": "parallel spins", "energy_meV_per_magnetic_atom": 0}, {"order": "no moments", "energy_meV_per_magnetic_atom": 28}]}, "ground_state": {"method": "r²SCAN", "program": "dft", "energy_above_hull_meV_per_atom": 0}, "notes_on_the_results": {"notes": ["By their coarse meshes of k-points, the list's energies can be several meV off.", "The polarisation is averaged over about 0.1 eV, and is negative since it favours the minority spin.", "The magnetic order is undecided, since a rougher run with opposed spins, which are slight within the atomic spheres, ended near or below parallel spins and wasn't followed up. The values are for the lowest of the other states.", "No state is clearly lower than this one, of those found from seven collinear starts. The list's distances and energies, per magnetic atom, are from rougher runs with fewer k-points, on the structure relaxed from parallel spins. With the two compared states relaxed and with the full k-points, the best other state lies 24 meV per magnetic atom higher. Most of the moment lies outside the spheres of the atoms that count as magnetic, so these energies aren't couplings between those atoms' spins. One rougher run, whose opposed spins are slight within the atomic spheres, ended 1.0 meV per magnetic atom above parallel spins, and isn't counted among the other states. So their lead may be smaller. The atoms that count as magnetic here are 1/5 of the La.", "The minority spin has a gap of 0.06 eV, with the Fermi level within 0.05 eV of its upper edge."]}}